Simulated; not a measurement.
{"formula": "Ta2NbGe6", "space_group": "C222", "property": "electric field gradients and quadrupole couplings", "method": {"name": "r²SCAN", "program": "dft", "known_error": "In our tests on 74 crystals, 83 quadrupole couplings of various elements lay typically 10% from the measured ones, and within 25% four times in five, though small ones can be far off."}, "notes": ["The gradients are for atoms at rest. Vzz is the tensor's principal value of largest size. A coupling is the size of eQVzz/h, for the isotope's tabulated quadrupole moment Q (Stone, IAEA, INDC(NDS)-0833, 2021). A site's number counts its element's sites in the structure's order.", "Spin–orbit coupling is left out, which can move the gradients at and beside Ta. In our tests it moved some heavy elements' by next to nothing, and Bi's in Bi₂Se₃ by over half."], "caution": "Some of these results are doubtful; see the notes after them.", "structure": {"cell": {"a": 4.973, "b": 8.608, "c": 6.757}, "sites": [["Ta", "4k", 0.25, 0.25, 0.6655], ["Nb", "2a", 0, 0, 0], ["Ge", "4g", 0, 0.3361, 0], ["Ge", "8l", 0.2454, 0.4187, 0.3331]], "relaxed_in": "r²SCAN", "starting_structure": "a calculated one from the Alexandria database"}, "values": {"sites": {"Ta": {"Vzz_1e21_V_per_m2": 4.89, "asymmetry": 0.48, "isotope": "181Ta", "quadrupole_coupling_size_MHz": 375, "highest_NQR_line_MHz": 78.4}, "Nb": {"Vzz_1e21_V_per_m2": 1.62, "asymmetry": 0.27, "Vzz_axis": "along b (towards a neighbouring Ge)", "isotope": "93Nb", "quadrupole_coupling_size_MHz": 12.5, "highest_NQR_line_MHz": 2.08}, "Ge1": {"Vzz_1e21_V_per_m2": -9.18, "asymmetry": 0.66, "isotope": "73Ge", "quadrupole_coupling_size_MHz": 43.5, "highest_NQR_line_MHz": 6.99}, "Ge2": {"Vzz_1e21_V_per_m2": -9.04, "asymmetry": 0.64, "isotope": "73Ge", "quadrupole_coupling_size_MHz": 42.9, "highest_NQR_line_MHz": 6.9}}}, "ground_state": {"method": "r²SCAN", "program": "dft", "energy_above_hull_meV_per_atom": 17, "magnetic_order": "none"}, "notes_on_the_results": {"notes": ["By Löwdin's projections, Nb's d orbitals hold 4.51 electrons, and dxy + dx²−y² − (dxz + dyz)/2 − dz² is +0.07, with z along the axis of Vzz. These counts move charge from anions to cations, so they compare only between sites with like neighbours, and to about 0.03 electron. A positive imbalance makes Vzz more positive, but uneven p orbitals, which aren't counted, often outweigh it.", "At Ta, Ge1 and Ge2, a coarser mesh of k-points may change the gradient by up to a quarter, or by 0.04 × 10²¹ V/m² where it is small."]}, "run_times": {"this_property": ["r²SCAN single point with electric field gradients, 2 runs (9 atoms): 17 s (1,280 k-points) and 34 s (2,800 k-points) on 16 vCPUs (AMD EPYC).", "r²SCAN single point (9 atoms, 600 k-points): 50 s on 4 vCPUs (AMD EPYC).", "Together these used 17 vCPU-minutes."]}}